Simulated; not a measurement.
{"formula": "CrOSe", "space_group": "C2/m", "property": "electric field gradients and quadrupole couplings", "method": {"name": "r²SCAN", "program": "dft", "known_error": "In our tests on 74 crystals, none a known magnet or with a U, 83 quadrupole couplings lay typically 10% from the measured ones, but small ones can be far off, and in four salts with nearly degenerate d orbitals Fe's Mössbauer splittings were mostly 1.6 to 3 times too large."}, "notes": ["The gradients are for atoms at rest. Vzz is the tensor's principal value of largest size. A coupling is the size of eQVzz/h, for the isotope's tabulated quadrupole moment Q (Stone, IAEA, INDC(NDS)-0833, 2021).", "The gradients are those of the magnetic state, whose order, uneven filling of the orbitals or slight distortion can give a site a gradient or an asymmetry that the structure's symmetry forbids. Where it makes a site's atoms differ, the largest is given. An NQR line leaves out the hyperfine field of that order, which would split it.", "The remaining notes are on the crystal's structure and ground state.", "r²SCAN can choose the wrong magnetic order, or give one to a crystal that really has none."], "caution": "Some of these results are doubtful; see the notes after them.", "values": {"sites": {"Cr": {"Vzz_1e21_V_per_m2": 1.7, "asymmetry": 0.77, "isotope": "53Cr", "quadrupole_coupling_size_MHz": 6.16, "highest_NQR_line_MHz": 3.37}, "O": {"Vzz_1e21_V_per_m2": 1.82, "asymmetry": 0.99, "isotope": "17O", "quadrupole_coupling_size_MHz": 1.13, "highest_NQR_line_MHz": 0.298}, "Se": {"Vzz_1e21_V_per_m2": 47.0, "asymmetry": 0.15}}}, "structure": {"cell": {"a": 14.544, "b": 3.382, "c": 3.894, "beta": 102.95}, "sites": [["Cr", "4i", 0.1925, 0, 0.1993], ["O", "4i", 0.2216, 0, 0.7265], ["Se", "4i", 0.431, 0, 0.7735]], "relaxed_in": "r²SCAN", "starting_structure": "a calculated one from the Alexandria database"}, "ground_state": {"method": "r²SCAN", "program": "dft", "energy_above_hull_meV_per_atom": 190, "magnetic_order": "antiferromagnetic"}, "notes_on_the_results": {"notes": ["By Löwdin's projections, O's p orbital along the axis of Vzz holds 1.65 electrons, and the two across it 1.70 each on average. These counts move charge from anions to cations, so they compare only between sites with like neighbours, and to about 0.03 electron. In our tests an imbalance of under 0.2 electron followed the gradient poorly.", "Where the asymmetry is near 1, Vzz's sign and axis say little.", "The remaining notes are on the crystal's structure and ground state.", "Without a U, the gap in r²SCAN of a compound with moments on an open d shell can be several times too narrow."]}, "run_times": {"this_property": ["r²SCAN single point with electric field gradients (6 atoms, 392 k-points, spin-polarised): 76 s on 4 vCPUs (Intel Xeon).", "r²SCAN single point (6 atoms, 392 k-points, spin-polarised): 36 s on 4 vCPUs (AMD EPYC).", "Together these used 7.5 vCPU-minutes."]}}